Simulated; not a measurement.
{"formula": "Cu2ZrSeS2", "space_group": "C2/m", "property": "spin–orbit splittings at the band edges", "method": {"name": "r²SCAN with spin–orbit coupling", "program": "dft", "known_error": "In our tests on 11 semiconductors with no atom heavier than tellurium, r²SCAN's split-off energies were typically 5% under the measured ones (in Carrier and Wei, arXiv:cond-mat/0403409), while its gaps are usually too narrow, and its spin splittings have had only one test against measurement (Sakano et al., arXiv:1205.3005)."}, "notes": ["The bands, and so the gap, were made self-consistent with spin–orbit coupling, with no atom moved.", "The crystal has an inversion, which with time reversal keeps every level twofold, so no band's spins are split.", "Coordinates of k are in the reciprocal axes of the conventional cell.", "The remaining notes are on the crystal's structure and ground state.", "r²SCAN puts Cu's and Ag's filled d levels too high, so such a compound's gap is typically 0.6 to 1.1 eV too narrow, and can close."], "structure": {"cell": {"a": 18.553, "b": 3.791, "c": 6.609, "beta": 94.97}, "sites": [["Cu", "4i", 0.0413, 0, 0.168], ["Cu", "4i", 0.2921, 0, 0.5464], ["Zr", "4i", 0.3501, 0, 0.9563], ["Se", "4i", 0.4194, 0, 0.6313], ["S", "4i", 0.0862, 0, 0.8512], ["S", "4i", 0.2432, 0, 0.2207]], "relaxed_in": "r²SCAN", "starting_structure": "a calculated one from the Open Quantum Materials Database"}, "values": {"r²SCAN_gap_without_the_coupling_eV": 0.43, "r²SCAN_gap_with_the_coupling_eV": 0.43, "valence_top_at": "zone-boundary point k = (1, 0, 0)", "conduction_bottom_at": "zone-boundary point k = (0, 0, 0.5)", "valence_spin_splitting_meV": 0, "valence_spin_splitting_coefficient_α_eV_Å": 0, "conduction_spin_splitting_meV": 0, "conduction_spin_splitting_coefficient_α_eV_Å": 0}, "ground_state": {"method": "r²SCAN", "program": "dft", "energy_above_hull_meV_per_atom": 6, "magnetic_order": "none"}, "notes_on_the_results": {"notes": ["Without the coupling, neither edge is a threefold level that lies clear of the other bands, so no split-off energy is given."]}, "run_times": {"this_property": ["r²SCAN+SOC single point with band energies (12 atoms, 80 k-points, with a search for the band edges over many further k-points): 17 s on 16 vCPUs (AMD EPYC)."]}}